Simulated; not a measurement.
{"formula": "Y5SbP4", "space_group": "R-3m", "property": "electron–phonon coupling and superconductivity", "method": {"name": "Harmonic phonons and their coupling to the electrons by linear response in PBEsol, with spin–orbit coupling, and then the isotropic Eliashberg equations, with an assumed μ* of 0.13, the conventional value (arXiv:cond-mat/9604124), which we take at the phonons' root mean square energy", "program": "dft", "known_error": "In our tests on 11 heavy superconductors it gave 0.4 to 3.4 times the measured transition temperatures, and typically 0.8 times."}, "notes": ["The mesh of phonons stands for a supercell 16 Å wide. The electrons' smearing of 0.4 eV, with which the phonons were calculated, can hide a weak charge-density wave. For the sums over the Fermi surface, the phonons and their coupling were interpolated onto a much denser mesh.", "With an eighth of the points on the mesh for the Fermi surface, λ comes out within 1%. The full mesh's density of states is within 3% of the converged one. The phonons' own mesh wasn't refined. At q = (0, 0, 1.5) and q = (0.5, 0, 0.5) in the reciprocal axes of the cell that is given, where a distortion would double the primitive cell, the phonons are merely interpolated, so an instability there could be missed.", "A transition temperature of zero means that none was found down to 0.1 K.", "It's in PBEsol since we don't run r²SCAN's linear response with spin–orbit coupling."], "caution": "Some of these results are doubtful; see the notes after them.", "structure": {"cell": {"a": 4.062, "c": 50.703}, "sites": [["Y", "3a", 0, 0, 0], ["Y", "6c", 0, 0, 0.2059], ["Y", "6c", 0, 0, 0.3971], ["Sb", "3b", 0, 0, 0.5], ["P", "6c", 0, 0, 0.0966], ["P", "6c", 0, 0, 0.3012]], "relaxed_in": "r²SCAN", "starting_structure": "a calculated one, made by putting other elements into a structure from the Materials Project or the Crystallography Open Database and relaxing it with the learned potential PET-OMat"}, "values": {"electron_phonon_coupling_lambda": 0.17, "lambda_by_the_element_that_moves": {"Y": 0.09, "Sb": 0.03, "P": 0.06}, "three_lowest_branches_share_of_lambda_percent": 28, "most_strongly_coupled_share_of_the_zone_that_gives_half_of_lambda_percent": 28, "superconducting_temperature_K": 0.0, "superconducting_temperature_at_other_mu_star_K": {"0.10": 0, "0.16": 0}, "superconducting_temperature_anisotropic_K": 0.0, "sommerfeld_coefficient_with_phonon_enhancement_mJ_per_K2_per_mol_of_formula_units": 4.8, "states_of_both_spins_at_fermi_level_per_eV_per_atom": 0.17, "plasma_energy_eV": 2.5, "root_mean_square_fermi_speed_1e6_m_per_s": 0.57, "coupling_weighted_logarithmic_mean_phonon_energy_meV": 17, "coupling_weighted_root_mean_square_phonon_energy_meV": 22, "lambda_times_mean_square_phonon_energy_meV2": 87, "phonon_energy_below_which_half_of_lambda_lies_meV": 18, "highest_phonon_energy_meV": 39}, "ground_state": {"method": "r²SCAN", "program": "dft", "energy_above_hull_meV_per_atom": 20, "magnetic_order": "none"}, "notes_on_the_results": {"notes": ["The values aren't for the structure given, but for the one to which it relaxes again in PBEsol without spin–orbit coupling, where its volume is 4.1% smaller."]}, "run_times": {"this_property": ["PBEsol single point, 2 runs (10 atoms): 6 s (49 k-points) and 12 s (400 k-points) on 4 vCPUs (Intel Xeon).", "PBEsol relaxation (10 atoms, 196 k-points, 5 steps): 13 s on 4 vCPUs (Intel Xeon).", "PBEsol+SOC DFPT electron–phonon coupling with its ground state, Boltzmann resistivity and Eliashberg equations (10 atoms, 128 k-points, 16-point q-mesh, 3,456-point fine k- and q-mesh): 59 min on 60 vCPUs (Intel Xeon).", "Together these used 59 vCPU-hours."]}}